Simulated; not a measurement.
{"series": "CCHCHCCHC* → CCHCHC* + CHC* on Rh(111)", "what_changes": "the layer that covers the face", "about": "These values are gathered from the members' own records, and the series may have further members that aren't given here. A pair of members is compared in the methods that have both. The methods disagree on it if two put it in opposite orders, each by more than any stated margin, and it's otherwise too close to tell if one is within that margin. Signs are counted likewise. A percentage is null where the mean size is within the margin. Agreement between methods doesn't show that they're right.", "quantities": [{"quantity": "the top above the reactants, in eV", "methods_and_checks": ["Plane-wave PAW DFT. rev-vdW-DF2 made the structures and vibrations, from starts that learned potentials proposed, and r²SCAN+rVV10, optB88-vdW and RPBE are single points on those structures. optB88-vdW is close kin to rev-vdW-DF2, so their agreement shows little. RPBE has no dispersion, so it binds large fragments too weakly, to the slab and to each other. A star marks what is adsorbed. Energies are electronic, with no zero-point energy unless they say so. PET-MAD ran with D3 dispersion. A covered cell keeps its whole layer, and no barrier to getting through that is counted. Against 15 barriers of small molecules on Ru, Rh, Ir and NiAl, derived from measurements (three are those of functionals that match molecular beams, one of them RPBE), the mean absolute error was 0.41 eV (46% of the mean size) in rev-vdW-DF2, 0.50 (55%) in r²SCAN+rVV10, 0.35 (39%) in optB88-vdW and 0.16 (18%) in RPBE. On average rev-vdW-DF2 put the 7 from the gas 0.56 eV (77%) too low, the 5 splittings on the surface 0.29 eV (31%) too low and the 3 recombinations 0.28 eV (22%) too high. In rev-vdW-DF2, 29 differences between them of over 0.2 eV (0.87 on average) were 58% off, and 86% had the right sign. So rev-vdW-DF2 missed our pass mark (0.2 eV and 25%, with differences under 50% off and 85% right in sign). RPBE met it. Trends between faces are barely tested. No measured case had a halogen, a precursor or a large ligand, or was on Mo or a silicide. That check is of clean faces. Among spectators only two values were checked, water's binding among O on Ru and CO's barrier to burning among O on Rh (with 0.44 of a layer, against the measured 0.5), and the mean absolute error was 0.18 eV (20% of the mean size) in rev-vdW-DF2, 0.33 (37%) in r²SCAN+rVV10, 0.18 (21%) in optB88-vdW and 0.27 (30%) in RPBE. These are too few for a pass."], "members": [{"member": "none", "rev-vdW-DF2": 1.46, "r²SCAN+rVV10": 1.47, "optB88-vdW": 1.51, "RPBE": 1.5}, {"member": "I*, 3 in the cell, or 3.0 a nm²", "rev-vdW-DF2": 1.55, "r²SCAN+rVV10": 1.53, "optB88-vdW": 1.68, "RPBE": 1.81}, {"member": "CO*, 4 in the cell, or 4.0 a nm²", "rev-vdW-DF2": 1.41, "r²SCAN+rVV10": 1.45, "optB88-vdW": 1.42, "RPBE": 1.44}, {"member": "N*, 4 in the cell, or 4.0 a nm²", "note": "Its own record lists doubts. ", "rev-vdW-DF2": 1.58, "r²SCAN+rVV10": 1.72, "optB88-vdW": 1.53, "RPBE": 1.46}, {"member": "O*, 6 in the cell, or 6.0 a nm²", "rev-vdW-DF2": 1.8, "r²SCAN+rVV10": 1.82, "optB88-vdW": 1.87, "RPBE": 1.99}], "agreement": {"margin": 0.05, "all methods but RPBE": {"on_each_member's_sign": {"agree": 5, "disagree": 0}, "on_each_pair's_order": {"agree": 7, "disagree": 1, "too_close_to_tell": 2}}, "all methods": {"on_each_member's_sign": {"agree": 5, "disagree": 0}, "on_each_pair's_order": {"agree": 6, "disagree": 1, "too_close_to_tell": 3}}, "r²SCAN+rVV10 against rev-vdW-DF2": {"on_each_member's_sign": {"agree": 5, "disagree": 0}, "on_each_pair's_order": {"agree": 8, "disagree": 0, "too_close_to_tell": 2}, "mean_difference": 0.038, "mean_absolute_difference_as_percent_of_the_mean_size": 2.9, "mean_absolute_difference_in_changes_between_members_as_percent_of_their_mean_size": 38.9}, "optB88-vdW against rev-vdW-DF2": {"on_each_member's_sign": {"agree": 5, "disagree": 0}, "on_each_pair's_order": {"agree": 7, "disagree": 0, "too_close_to_tell": 3}, "mean_difference": 0.042, "mean_absolute_difference_as_percent_of_the_mean_size": 4.0, "mean_absolute_difference_in_changes_between_members_as_percent_of_their_mean_size": 46.7}, "RPBE against rev-vdW-DF2": {"on_each_member's_sign": {"agree": 5, "disagree": 0}, "on_each_pair's_order": {"agree": 6, "disagree": 0, "too_close_to_tell": 4}, "mean_difference": 0.08, "mean_absolute_difference_as_percent_of_the_mean_size": 8.2, "mean_absolute_difference_in_changes_between_members_as_percent_of_their_mean_size": 102.2}}}]}